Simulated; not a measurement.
{"defect": "interstitial O", "place": "0.8 Å into the Si₀.₇₅Ge₀.₂₅ from interface 2, strained Si₀.₇₅Ge₀.₂₅(001) under SiO₂", "stack": "SiO₂ on strained Si₀.₇₅Ge₀.₂₅(001)", "series": ["interstitial O in a stack of SiO₂ on strained Si₀.₇₅Ge₀.₂₅(001), by its depth at interface 2, strained Si₀.₇₅Ge₀.₂₅(001) under SiO₂"], "model": "The clean cell has 208 atoms and is 10.9 × 10.9 Å in the plane. It repeats 18 Å of Si₀.₇₅Ge₀.₂₅ and 12 Å of amorphous SiO₂, with no vacuum. In the plane the Si₀.₇₅Ge₀.₂₅ has r²SCAN's lattice constant of Si (a = 5.444 Å). The alloy is ordered, but its atoms that bond to the film's anions are all Si, and so are those that bear H. Its band edges are those of a 16-atom cell of another order, which in r²SCAN lay within 0.06 eV (about 10% of the gap) of the mean of six random 64-atom ones. The film is one small, fully bonded network of about 2.2 g/cm³, which stands in for the glass. The channel's atoms with one, two and three bonds to O number 2, 5 and 2 at interface 1, and 2, 5 and 0 at interface 2. The cell has the bonds of a model of SiO₂ on Si(001). That is one of 48 networks that were annealed by switching bonds under a model of springs, with six H atoms on chosen sorts of site. The learned potential PET-MAD relaxed the lowest, and r²SCAN chose among eight for a low energy, a clean gap, a small field in the channel and a usual density. The cell was aged until 47 anneals and pushes with PET-MAD proposed nothing that r²SCAN put 0.01 eV lower. r²SCAN then relaxed its atoms and its period. A real interface has many local structures, and this is only one. The disorder of so small a cell leaves a built-in field of about 0.5 V/nm in the film, in HSE06, which shifts its levels with depth. The alloy's order has two planes of pure Si and two of half Ge in turn, which a trend with depth will follow. The three planes beside interface 2 have no Ge.", "method": "Plane-wave PAW DFT in our DFT code, with waves that fade out about a cutoff of 510 eV and end at 561, the one k-point (¼, ¼, ¼) and 0.01 eV of Gaussian smearing. The meta-GGA r²SCAN and the screened hybrid HSE06 each relaxed all the atoms, at a fixed lattice. The learned potential PET-MAD, which knows no charge, relaxed 76 starts near this site and proposed 21 forms. Rough neutral single points, and then the relaxed states' orbitals, suggested which charges could be stable with the Fermi level between about -1.6 and 2.5 eV on HSE06's scale below. No charge past ±4 was tried, nor past ±2 in a cell that differs from the clean one only by an O atom or an added H. r²SCAN relaxed the likeliest forms, and some that were built by rule, with the charge +1, 0, −1 or −2. In each charge that it held, it also relaxed any new form among the lowest two that another learned potential found from those forms and 32 or more distortions. That search had two rounds, whose starts and forms are counted together, repeats included. The second had more and other distortions, and handed up to twice as many forms to r²SCAN. HSE06 relaxed the lowest of them and further starts, with the charge +1, 0, −1 or −2. Each charge's lowest state was then solved again, in every functional, with a free spin and a search for lower electronic states. A charge counts only if it stays at the defect. Its periodic images are removed by this study's own solution of Komsa and Pasquarello's model, with a Gaussian charge and a fitted dipole between layers of calculated permittivity, lined up at the far atoms. As a check, HSE06 relaxed each state again in a cell of twice the area, without that search. A layer's band edges are calculated apart, in the same functional on a k-mesh, and lined up by the potential at its inner atoms. They are the bulk material's, and lack a thin layer's confinement, though a monolayer's are those of the lone sheet. A crystal's have r²SCAN's shift from spin–orbit coupling, which nothing else has, and a glass's lie in the tails of its bands. No energy has vibrations or temperature.", "known_errors": "Against 10 measured levels of dangling bonds at Si and SiC under SiO₂, HSE06 was 0.58 eV off on average (28% of the gap). That failed our check, as it did no better between like cases than predicting no change. On Si its +1/0 levels were on average 0.31 eV too low (28%), and its 0/−1 levels 0.13 eV too high (12%). On SiC those of a C adatom over a second-layer C, which may not be the measured centre, were 2.01 eV too high (62%). Against 46 measured levels of main-group defects in bulk crystals, placed in the middle of such stacks' channels, HSE06 gave a value for 43, and was 0.13 eV off on average (7% of the gap). That missed our marks, but beat predicting no change between like cases. Against 24 measured levels of transition metals placed likewise, HSE06 was 0.18 eV off on average (13% of the gap). That passed our check. Against 9 measured levels in insulators, which are less surely assigned, HSE06 gave a value for 7, and was 0.54 eV off on average (8% of the insulator's calculated gap), mostly too low. That missed our marks, but beat predicting no change between like cases. Against 36 measured valence offsets at insulators, HSE06 was 0.73 eV off on average (36% of their size), mostly too low. That missed our marks, but beat predicting no change between like cases. HSE06's isotropic hyperfine couplings were a median of 22% from 9 measured ones. That missed our marks, but beat predicting no change between like cases. A 4×4 k-mesh moved r²SCAN's formation energies of seven defects by up to 0.03 eV (about 1%) in a stack on Si that is 12 Å wide, and a Si vacancy's by 0.18 eV (about 5%) in one of 11 Å. The search for forms had one round unless the method says two, and it can miss a lower one, above all in a glass. After one round, a harder search put some charge over 0.1 eV lower in r²SCAN in 18 of 70 random defects, by 0.55 eV on average (19% of those formation energies) and up to 1.3. After two, a third round did so in 8 of 50 others, by 0.47 eV on average (23% of those formation energies) and up to 1.0. A state with fewer than two unpaired electrons had our DFT code's light search for lower electronic states, and its standard one lowered none of 180 such states. In 139 defects, VASP's r²SCAN levels on the same structures differed by 0.02 eV on average (0.8% of the first layer's HSE06 gap).", "notes": ["In charge −1 the atoms ended in different forms in HSE06 and r²SCAN, so part of their difference is one of structure.", "In HSE06's charge −1 and −2 the defect's rebonding has left Si21 short of a bond, about 5 Å away and 3.5 Å into the Si₀.₇₅Ge₀.₂₅ from interface 2, strained Si₀.₇₅Ge₀.₂₅(001) under SiO₂. In charge −1 an unpaired electron is centred there. A carrier on such an atom counts as staying at the defect, but the place given and the model of the images don't follow it there. ", "At a level outside the gap of Si₀.₇₅Ge₀.₂₅, one of the two charges would in time give its carrier to those bands. It stays at the defect here, since this thin cell's gap is wider or its own atoms hold it."], "conventions": "Edges, levels and orbitals count from each functional's own valence edge of Si₀.₇₅Ge₀.₂₅, where that layer comes nearest to the defect. A formation energy has the Fermi level there, and exchanges atoms with O₂ molecules. Atoms keep their numbers in the clean stack. The near atoms' places count from the defect's centre, with z across the layers. Each is at its periodic image nearest that, so a bond may cross the cell's edge. An IAO charge is an atom's charge in our DFT code's intrinsic atomic orbitals. A distortion includes any shift of whole layers against each other, which so small a cell can exaggerate.", "band_edges_eV": {"HSE06": {"Si₀.₇₅Ge₀.₂₅": {"valence": 0.0, "conduction": 0.91}, "amorphous SiO₂": {"valence": -4.39, "conduction": 3.08}}, "HISS": {"Si₀.₇₅Ge₀.₂₅": {"valence": 0.0, "conduction": 1.17}, "amorphous SiO₂": {"valence": -4.91, "conduction": 3.64}}, "TASK": {"Si₀.₇₅Ge₀.₂₅": {"valence": 0.0, "conduction": 0.84}, "amorphous SiO₂": {"valence": -4.13, "conduction": 4.37}}, "r²SCAN": {"Si₀.₇₅Ge₀.₂₅": {"valence": 0.0, "conduction": 0.57}, "amorphous SiO₂": {"valence": -3.77, "conduction": 2.59}}, "G₀W₀ from HSE06, in the bulk crystal, on HSE06's scale, with no like correction to the defect's levels": {"known_error": "G₀W₀'s edges aren't shown to be better than the hybrids'. It has no vertex terms or vibrations, its gap of Si is 1.41 eV, or 26% over the 1.12 measured at room temperature, and a start from r²SCAN made seven crystals' gaps 6 to 15% narrower.", "Si₀.₇₅Ge₀.₂₅": {"valence": -0.55, "conduction": 0.63}}}, "lowest held charges as the Fermi level rises through the gap of Si₀.₇₅Ge₀.₂₅": {"HSE06": ["0"], "HISS": ["0"], "TASK": ["0"], "r²SCAN": ["0"]}, "charge_transition_levels": [{"charges": "0/−1", "eV": {"HSE06": 4.33, "HISS": 4.75, "TASK": 4.65, "r²SCAN": 4.13}, "against Si₀.₇₅Ge₀.₂₅": {"over the conduction edge": ["HSE06", "HISS", "TASK", "r²SCAN"]}, "in_HSE06": {"both_charges_can_be_the_lowest": false, "mass_weighted_distortion_angstrom_root_u": 13.4, "note": "The two charges differ in their bonds, so the distortion and any relaxation energy include that rebonding, which may have a barrier.", "from the edges of Si₀.₇₅Ge₀.₂₅, eV": {"over_valence": 4.33, "under_conduction": -3.42}, "from the edges of amorphous SiO₂, eV": {"over_valence": 8.72, "under_conduction": -1.25}, "eV in a cell of twice the area": 4.17}}, {"charges": "0/−2", "eV": {"HSE06": 2.37, "HISS": 2.76, "TASK": 2.47, "r²SCAN": 2.1}, "against Si₀.₇₅Ge₀.₂₅": {"over the conduction edge": ["HSE06", "HISS", "TASK", "r²SCAN"]}, "in_HSE06": {"both_charges_can_be_the_lowest": true, "mass_weighted_distortion_angstrom_root_u": 13.5, "note": "The two charges differ in their bonds, so the distortion and any relaxation energy include that rebonding, which may have a barrier.", "from the edges of Si₀.₇₅Ge₀.₂₅, eV": {"over_valence": 2.37, "under_conduction": -1.46}, "from the edges of amorphous SiO₂, eV": {"over_valence": 6.76, "under_conduction": 0.71}, "eV in a cell of twice the area": 2.37}}, {"charges": "−1/−2", "eV": {"HSE06": 0.42, "TASK": 0.3, "r²SCAN": 0.07}, "against Si₀.₇₅Ge₀.₂₅": {"in the gap": ["HSE06", "HISS", "TASK", "r²SCAN"]}, "in_HSE06": {"both_charges_can_be_the_lowest": false, "mass_weighted_distortion_angstrom_root_u": 2.7, "from the edges of Si₀.₇₅Ge₀.₂₅, eV": {"over_valence": 0.42, "under_conduction": 0.5}, "from the edges of amorphous SiO₂, eV": {"over_valence": 4.8, "under_conduction": 2.67}, "eV in a cell of twice the area": 0.57}}], "U = E(q+1) + E(q−1) − 2E(q), in eV, by q": {"−1": {"HSE06": -3.92, "HISS": -3.99, "TASK": -4.35, "r²SCAN": -4.07}}, "charge_states": [{"charge": "0", "formation_energy_eV": {"HSE06": -4.04, "HISS": -4.35, "r²SCAN": -4.24}, "in_HSE06": {"net_spin_moment_mu_B": 0, "atoms": [{"atom": "O209", "bonds_angstrom": {"Si3": 1.613, "Si12": 1.638}, "bond_angles_degrees": [143.2], "iao_charge": -0.91}, {"atom": "Si3", "bonds_angstrom": {"O209": 1.613, "O205": 1.639, "O160": 1.641, "Si11": 2.333}, "bond_angles_degrees": [102.1, 108.6, 109.2, 110.4, 110.7, 115.7], "iao_charge": 1.46, "iao_charge_in_the_clean_stack": 1.08}, {"atom": "Si12", "bonds_angstrom": {"O209": 1.638, "Si2": 2.35, "Si17": 2.352, "Si20": 2.384}, "bond_angles_degrees": [100.6, 106.7, 108.0, 109.9, 113.3, 118.2], "iao_charge": 0.5, "iao_charge_in_the_clean_stack": -0.17}], "new_bonds_angstrom": {"Si3–O209": 1.61, "Si12–O209": 1.64}, "broken_bonds_angstrom": {"Si3–Si12": 3.09}, "largest_move_of_a_host_atom_angstrom": {"within 5 Å": 0.51, "beyond": 0.19}, "included_correction_for_periodic_images_eV": 0.0, "near_atoms_angstrom": {"O209": [0.0, 0.0, 0.0], "Si3": [-0.59, 1.41, -0.5], "Si12": [0.91, -0.7, 1.17], "O160": [-1.46, 0.98, -1.82], "O205": [0.66, 2.43, -0.78], "Si2": [2.45, -1.9, -0.14], "Si139": [-2.12, -0.4, -2.37], "O156": [-2.63, -1.4, -1.21], "Si17": [-0.54, -1.92, 2.57], "Si11": [-1.99, 2.34, 1.12], "Si20": [2.16, 0.86, 2.46], "O175": [3.17, -0.75, -1.1], "O207": [-1.01, -1.2, -3.24], "O187": [1.88, -3.03, -1.19], "H111": [-0.21, -3.65, -1.06], "Si4": [1.84, 3.46, -0.23], "Si6": [-3.5, -2.05, 0.0]}}, "change of HSE06's formation energy in a cell of twice the area, eV": 0.14, "higher_forms_without_the_electronic_search": {"r²SCAN": [{"eV_higher": 0.13, "net_spin_moment_mu_B": 0, "new_bonds_angstrom": {"Si6–O209": 1.62, "Si16–O209": 1.64}, "broken_bonds_angstrom": {"Si6–Si16": 3.08}}, {"eV_higher": 0.49, "net_spin_moment_mu_B": 0, "new_bonds_angstrom": {"Si3–O209": 1.6, "Si11–O209": 1.63}, "broken_bonds_angstrom": {"Si3–Si11": 3.13}}, {"eV_higher": 1.27, "net_spin_moment_mu_B": 0, "new_bonds_angstrom": {"Si2–O209": 1.63, "Si3–O209": 1.63, "Si12–Si13": 2.49}, "broken_bonds_angstrom": {"Si2–Si13": 3.51, "Si3–Si12": 4.15}}, {"eV_higher": 3.97, "net_spin_moment_mu_B": 0, "new_bonds_angstrom": {"Si11–O209": 1.79, "Si16–O209": 1.78}}]}}, {"charge": "−1", "formation_energy_eV": {"HSE06": 0.29, "HISS": 0.4, "r²SCAN": -0.11}, "in_HSE06": {"net_spin_moment_mu_B": 1, "atoms": [{"atom": "O209", "bonds_angstrom": {"Si16": 1.648, "Si139": 1.784}, "bond_angles_degrees": [134.0], "iao_charge": -0.94}, {"atom": "Si21", "bonds_angstrom": {"Si13": 2.315, "Si30": 2.32, "Ge31": 2.37}, "bond_angles_degrees": [107.6, 111.8, 111.9], "iao_charge": -0.01, "iao_charge_in_the_clean_stack": 0.01}, {"atom": "Si16", "bonds_angstrom": {"O209": 1.648, "Si7": 2.315, "Si6": 2.354, "Si24": 2.39}, "bond_angles_degrees": [86.1, 93.8, 98.2, 103.2, 118.2, 142.7], "iao_charge": 0.44, "iao_charge_in_the_clean_stack": -0.1}], "new_bonds_angstrom": {"Si16–O209": 1.65, "Si139–O209": 1.78}, "broken_bonds_angstrom": {"Si16–Si21": 3.42}, "largest_move_of_a_host_atom_angstrom": {"within 5 Å": 0.98, "beyond": 0.16}, "hirshfeld_spins": {"Si21": 0.47}, "hyperfine_couplings_MHz": [{"atom": "Si21", "isotope": "Si-29", "isotropic": -270.0, "principal_values": [-390.8, -209.8, -209.4]}, {"atom": "Si16", "isotope": "Si-29", "isotropic": -48.2, "principal_values": [-51.6, -48.4, -44.8]}, {"atom": "Ge37", "isotope": "Ge-73", "isotropic": -14.0, "principal_values": [-18.3, -12.1, -11.6]}, {"atom": "O209", "isotope": "O-17", "isotropic": -7.2, "principal_values": [-15.1, -3.4, -3.3]}], "localised_orbitals": [{"eV": 0.9, "spin": "down", "filling": 0.0, "share_on_the_near_atoms": 0.67, "largest_shares": {"Si21": 0.38}}], "included_correction_for_periodic_images_eV": 0.1, "near_atoms_angstrom": {"Si3": [-0.33, 1.15, -0.26], "Si12": [0.78, -0.49, 1.07], "O160": [-0.8, 0.48, -1.65], "O205": [0.83, 2.27, -0.61], "Si2": [2.36, -1.76, -0.16], "Si139": [-2.14, -0.48, -2.05], "O209": [-2.96, 0.37, -0.71], "Si17": [-0.55, -1.87, 2.49], "Si11": [-1.93, 2.28, 1.07], "Si20": [2.17, 0.85, 2.46], "O175": [3.16, -0.68, -1.12], "O156": [-2.5, -1.97, -1.37], "O187": [1.84, -2.93, -1.19], "O207": [-1.16, -1.21, -3.27], "H111": [-0.15, -3.62, -0.94], "Si4": [1.89, 3.42, -0.16], "Si16": [-4.09, -0.09, 0.4], "Si24": [-3.27, 0.87, 2.43], "Si6": [-3.48, -2.3, -0.12], "Si13": [3.63, -3.15, 1.23], "Ge31": [3.52, -0.49, 3.91], "Si7": [5.32, 1.6, -0.18], "Si21": [4.96, -1.88, 2.65], "Si30": [-4.61, -3.22, 4.01]}}, "change of HSE06's formation energy in a cell of twice the area, eV": -0.02, "higher_forms_without_the_electronic_search": {"HSE06": [{"eV_higher": 0.19, "net_spin_moment_mu_B": 1, "new_bonds_angstrom": {"Si11–O209": 1.77, "Si16–O209": 1.76}}]}}, {"charge": "−2", "formation_energy_eV": {"HSE06": 0.71, "HISS": 1.17, "r²SCAN": -0.04}, "in_HSE06": {"net_spin_moment_mu_B": 0, "atoms": [{"atom": "O209", "bonds_angstrom": {"Si16": 1.672, "Si139": 1.76}, "bond_angles_degrees": [133.0], "iao_charge": -0.95}, {"atom": "Si16", "bonds_angstrom": {"O209": 1.672, "Si7": 2.319, "Si6": 2.32, "Si24": 2.375}, "bond_angles_degrees": [87.0, 90.5, 96.9, 103.9, 119.4, 143.1], "iao_charge": 0.43, "iao_charge_in_the_clean_stack": -0.1}, {"atom": "Si21", "bonds_angstrom": {"Si13": 2.348, "Si30": 2.357, "Ge31": 2.398}, "bond_angles_degrees": [98.4, 100.9, 102.2], "iao_charge": -0.23, "iao_charge_in_the_clean_stack": 0.01}], "new_bonds_angstrom": {"Si16–O209": 1.67, "Si139–O209": 1.76}, "broken_bonds_angstrom": {"Si16–Si21": 3.02}, "largest_move_of_a_host_atom_angstrom": {"within 5 Å": 0.96, "beyond": 0.19}, "included_correction_for_periodic_images_eV": 0.22, "near_atoms_angstrom": {"Si3": [-0.33, 1.16, -0.25], "Si12": [0.79, -0.5, 1.08], "O160": [-0.8, 0.49, -1.64], "O205": [0.84, 2.27, -0.6], "Si2": [2.39, -1.78, -0.13], "Si139": [-2.15, -0.45, -2.04], "O209": [-3.0, 0.39, -0.75], "Si17": [-0.55, -1.88, 2.49], "Si11": [-1.92, 2.29, 1.09], "Si20": [2.18, 0.83, 2.48], "O175": [3.17, -0.69, -1.1], "O156": [-2.48, -1.97, -1.39], "O187": [1.87, -2.94, -1.17], "O207": [-1.15, -1.17, -3.29], "H111": [-0.14, -3.59, -0.89], "Si4": [1.9, 3.42, -0.14], "Si16": [-4.08, -0.13, 0.42], "Si24": [-3.26, 0.85, 2.42], "Si6": [-3.45, -2.29, -0.12], "Si13": [3.7, -3.08, 1.3], "Ge31": [3.55, -0.56, 3.86], "Si7": [5.35, 1.58, -0.14], "Si21": [5.16, -1.64, 2.45], "Si30": [-4.69, -3.15, 3.94]}}, "change of HSE06's formation energy in a cell of twice the area, eV": 0.13, "higher_forms_without_the_electronic_search": {"r²SCAN": [{"eV_higher": 0.4, "net_spin_moment_mu_B": 0, "new_bonds_angstrom": {"Si11–O209": 1.8, "Si16–O209": 1.75}, "broken_bonds_angstrom": {"Si11–Si19": 2.68, "Si16–Si21": 2.72}}]}}], "to_add_to_HSE06's_formation_energies_eV": {"with O from amorphous SiO₂ that is in equilibrium with the element Si": 4.29}, "charges_tried_and_not_held": {"HSE06": {"+1": "a hole lay in the stack's own filled states, wholly or in part"}, "r²SCAN": {"+1": "a hole lay in the stack's own filled states, wholly or in part"}}, "agreement_of_the_functionals": {"formation_energies_of_one_sign": "1 of 3"}, "run_times": ["r²SCAN relaxation in our DFT code, 19 runs (208 to 209 atoms): 37 to 672 s each on 16 vCPUs (AMD EPYC, AMD EPYC 9755, Intel Xeon, Intel Xeon 6975P-C).", "search of the defect's forms with the learned potential PET-MAD, 2 runs (209 atoms): 312 to 425 s each on 16 vCPUs (AMD EPYC).", "r²SCAN single point with a search for lower states in our DFT code, 4 runs (208 to 209 atoms): 97 to 318 s each on 16 vCPUs (AMD EPYC, Intel Xeon).", "r²SCAN rough single points on the proposed forms in our DFT code, 5 runs (209 atoms): 64 to 106 s each on 16 vCPUs (AMD EPYC, Intel Xeon, Intel Xeon 6975P-C).", "relaxations with a learned potential, and not DFT, 5 runs (209 atoms): 8 to 13 s each on one shared H100.", "HSE06 relaxation in our DFT code, 6 runs (208 to 209 atoms): 221 to 1,083 s each on 16 vCPUs (AMD EPYC, Intel Xeon).", "HSE06 single point with a search for lower states in our DFT code, 2 runs (208 to 209 atoms): 29 to 34 s each on one H100.", "HSE06 single point with a search for lower states in our DFT code, 3 runs (209 atoms): 474 to 948 s each on 32 vCPUs (AMD EPYC, Intel Xeon).", "HISS single point with a search for lower states in our DFT code, 3 runs (209 atoms): 45 s each on one H100.", "HISS single point with a search for lower states in our DFT code (208 atoms): 58 s on one H200.", "TASK single point with a search for lower states in our DFT code, 3 runs (209 atoms): 11 to 13 s each on one H100.", "TASK single point with a search for lower states in our DFT code (208 atoms): 91 s on 16 vCPUs (AMD EPYC).", "r²SCAN relaxation in our DFT code (208 atoms): 11 s on one H100.", "HSE06 relaxation in our DFT code (416 atoms): 40 s on one H200.", "HSE06 relaxation in our DFT code, 3 runs (417 atoms): 28 to 57 s each on one H100."]}